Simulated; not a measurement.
{"formula": "RaPb2Sb2", "space_group": "R-3m", "property": "relaxed structure and formation energy", "method": {"name": "r²SCAN+rVV10", "program": "dft", "known_error": "On layered crystals in our tests, it missed measured formation enthalpies by 0.08 eV per atom and volumes by 1.9% on average."}, "notes": ["A learned potential took the relaxation's first steps, and DFT finished it. No distortion of lower symmetry was looked for, except any that an order of spins or orbitals brings, so the crystal may be unstable against one.", "The values with spin–orbit coupling rest on a further run, with no atom moved. All the others leave it out. In our tests on four compounds of Pb, formation energies lay 0.12 eV per atom below measured enthalpies on average without the coupling, and 0.03 below with it.", "The hull is built from a list of measured and predicted phases of these elements, in the same method. Most of those were relaxed by a learned potential and then loosely by DFT, which in a few left the potential's cell as it was.", "Without spin–orbit coupling, which lowers free atoms of Tl, Pb, Bi and Po, the cohesive energy is too high.", "The formation energy is relative to bcc Ra, fcc Pb and rhombohedral Sb.", "Our list of phases has no other structure of this formula, so none was compared.", "Nearly all the compounds of Ra from which the hull is built are copies of like elements' compounds, so a missing competing phase is likelier than usual.", "Radium has no stable isotope, so this crystal is radioactive.", "Its two gaps alone don't show whether spin–orbit coupling has inverted the bands.", "Without spin–orbit coupling, the gap in r²SCAN+rVV10 of a compound of Pb, Bi or Po can be far wider than the real one, as it is in PbTe and Bi₂Te₃."], "caution": "Some of these results are doubtful; see the notes after them.", "structure": {"cell": {"a": 4.678, "c": 29.672}, "sites": [["Ra", "3a", 0, 0, 0], ["Pb", "6c", 0, 0, 0.2065], ["Sb", "6c", 0, 0, 0.4116]], "relaxed_in": "r²SCAN+rVV10", "before_relaxation": {"source": "a guess, made by putting other elements into another crystal's structure, with its cell estimated from like compounds, by learned potentials and a fit to DFT's volumes", "space_group": "R-3m", "cell": {"a": 4.728, "c": 29.647}, "sites": [["Ra", "3a", 0, 0, 0], ["Pb", "6c", 0, 0, 0.2062], ["Sb", "6c", 0, 0, 0.4145]]}}, "values": {"formation_energy_eV_per_atom": -0.541, "energy_above_hull_meV_per_atom": 0, "cohesive_energy_eV_per_atom": 3.24, "band_gap_eV": 0.1, "gap_is_direct": false, "least_direct_gap_eV": 0.12, "density_g_per_cm3": 7.83, "volume_Å3_per_atom": 37.49, "magnetic_order": "none", "formation_energy_with_spin_orbit_eV_per_atom": -0.516, "band_gap_with_spin_orbit_eV": 0.12, "least_direct_gap_with_spin_orbit_eV": 0.12, "dimensions_of_bonding": 2, "is_polar": false, "nearest_neighbours_Å": {"Pb–Sb": 3.06, "Ra–Sb": 3.56}, "neighbours": {"Ra": "6 Sb at 3.56 Å [octahedron, angles 82 to 98°]", "Pb": "3 Sb at 3.06 Å and 3 Pb at 3.59 Å", "Sb": "3 Pb at 3.06 Å and 3 Ra at 3.56 Å"}, "lowest_mixture_of_other_formulas": [{"formula": "Ra2Sb3", "space_group": "P2_1/c", "share_of_atoms": 0.5, "formation_energy_eV_per_atom": -0.95, "structure_is_by_analogy": true}, {"formula": "Pb3Sb2", "space_group": "R-3m", "share_of_atoms": 0.25, "formation_energy_eV_per_atom": -0.044, "structure_is_from": "Alexandria"}, {"formula": "Pb", "share_of_atoms": 0.25}], "energy_above_that_mixture_meV_per_atom": -55}, "notes_on_the_results": {"notes": ["With a gap as narrow as this crystal's, r²SCAN+rVV10 can put the wrong valley lowest, as it does in Ge.", "The strongest bonds, judged by their lengths, form layers, and the shortest contact between those is Pb–Pb at 3.59 Å.", "The relaxed crystal is itself among the listed phases, one built by analogy with a form of BaPb₂Sb₂.", "No moments survive from a start with parallel spins.", "The band gap is indirect, from Γ to the zone-boundary point k = (0, 0, 1.5). The least direct gap lies at Γ. Here k is in the reciprocal axes of the conventional cell."]}, "run_times": {"relaxation_and_ground_state": ["The learned potential PET-MAD, first guess at the structure, which DFT may not use (5 atoms): 14 s on 4 vCPUs (AMD EPYC).", "r²SCAN+rVV10 single point, 4 runs (5 atoms): from 8 s (81 k-points, light settings) to 32 s (50 k-points, spin-polarised) on 4 vCPUs (Intel Xeon), summing to 79 s.", "r²SCAN+rVV10 relaxation (5 atoms, 100 k-points, 9 steps): 1.8 min on 4 vCPUs (Intel Xeon).", "r²SCAN+rVV10 relaxation, 2 runs (5 atoms): 32 s (256 k-points, 4 steps) and 34 s (578 k-points, 3 steps) on 16 vCPUs (Intel Xeon).", "r²SCAN+rVV10 single point with band energies (5 atoms, 338 k-points, bands at 150 k-points): 17 s on 16 vCPUs (Intel Xeon).", "r²SCAN+rVV10 single point with band energies, 3 runs (5 atoms, 338 k-points): from 27 s (bands at 14 k-points) to 41 s (bands at 4 k-points) on 4 vCPUs (Intel Xeon), summing to 95 s.", "r²SCAN+rVV10+SOC single point with band energies, 2 runs (5 atoms, 196 k-points): 55 s (bands at 9 k-points) and 1.9 min (with a search for the band edges over many further k-points) on 16 vCPUs (Intel Xeon).", "Together these used 88 vCPU-minutes."]}}